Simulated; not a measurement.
{"formula": "Rb2NaNbOF5", "space_group": "I4mm", "property": "relaxed structure and formation energy", "method": {"name": "r²SCAN", "program": "dft", "known_error": "On oxides and halides in our tests, it missed measured formation enthalpies by 0.07 eV per atom and volumes by 1% on average. Its competing phases and elements may have used any of our builds. Put on one zero, their energies agreed within 0.13 meV per atom in nine of ten, but about one magnetic run in fifty ended in another state."}, "notes": ["A learned potential took the relaxation's first steps, and DFT finished it. No distortion of lower symmetry was looked for, except any that an order of spins or orbitals brings, so the crystal may be unstable against one.", "The hull is built from a list of measured and predicted phases of these elements, in the same method. Most of those were relaxed by a learned potential and then loosely by DFT, which in a few left the potential's cell as it was.", "In our tests the cohesive energies of 22 transition metals missed by 0.4 eV per atom on average, and a compound carries its elements' errors in proportion.", "A label such as F1 counts that element's sites, in the structure's order.", "The formation energy is relative to bcc Rb, bcc Na, bcc Nb, O₂ molecules and F₂ molecules.", "Our list of phases has no other structure of this formula, so none was compared.", "Its gap is called direct or indirect in the zone of the magnetic cell, which is twice as large as the crystal's primitive cell and folds its bands.", "r²SCAN can choose the wrong magnetic order, or give one to a crystal that really has none."], "caution": "Some of these results are doubtful; see the notes after them.", "structure": {"cell": {"a": 6.135, "c": 8.543}, "sites": [["Rb", "4b", 0, 0.5, 0], ["Na", "2a", 0, 0, 0.2457], ["Nb", "2a", 0, 0, 0.765], ["O", "2a", 0, 0, 0.9728], ["F", "2a", 0, 0, 0.5152], ["F", "8c", 0.2377, 0.2377, 0.7389]], "relaxed_in": "r²SCAN", "before_relaxation": {"source": "a calculated one from the Open Quantum Materials Database", "space_group": "I4mm", "cell": {"a": 6.05, "c": 8.423}, "sites": [["Rb", "4b", 0, 0.5, 0], ["Na", "2a", 0, 0, 0.2462], ["Nb", "2a", 0, 0, 0.7651], ["O", "2a", 0, 0, 0.9784], ["F", "2a", 0, 0, 0.5107], ["F", "8c", 0.2417, 0.2417, 0.7382]]}}, "values": {"formation_energy_eV_per_atom": -3.088, "energy_above_hull_meV_per_atom": 5, "cohesive_energy_eV_per_atom": 4.71, "band_gap_eV": 1.78, "gap_is_direct": false, "least_direct_gap_eV": 1.8, "density_g_per_cm3": 4.11, "volume_Å3_per_atom": 16.08, "magnetic_order": "antiferromagnetic", "kind_of_order_is_decided_in_this_method": false, "net_moment_μB_per_formula_unit": 0.0, "dimensions_of_bonding": 3, "is_polar": true, "nearest_neighbours_Å": {"Nb–O": 1.78, "Nb–F": 2.07, "Na–F": 2.28, "Rb–F": 2.98}, "neighbours": {"Rb": "10 F (4 at 2.98, 2 at 3.07 and 4 at 3.11 Å) and 2 O at 3.08 Å [RbF₁₀O₂ cuboctahedron]", "Na": "5 F (4 at 2.28 and 1 at 2.30 Å) and 1 O at 2.33 Å [NaF₅O octahedron]", "Nb": "1 O at 1.78 Å and 5 F (4 at 2.07 and 1 at 2.13 Å) [NbOF₅ octahedron, uneven bonds, angles 84 to 96°]", "O": "1 Nb at 1.78 Å, 1 Na at 2.33 Å and 4 Rb at 3.08 Å", "F1": "1 Nb at 2.13 Å, 1 Na at 2.30 Å and 4 Rb at 3.07 Å", "F2": "1 Nb at 2.07 Å, 1 Na at 2.28 Å and 4 Rb (2 at 2.98 and 2 at 3.11 Å)"}, "shortest_distances_of_other_pairs_Å": {"Rb–Nb": 3.67, "Rb–Na": 3.72}, "lowest_mixture_of_other_formulas": [{"formula": "Rb3NbOF6", "space_group": "P2_12_12_1", "share_of_atoms": 0.733, "formation_energy_eV_per_atom": -3.211, "structure_is_by_analogy": true}, {"formula": "NaF", "space_group": "Fm-3m", "share_of_atoms": 0.2, "formation_energy_eV_per_atom": -2.951, "structure_is_from": "the Materials Project"}, {"formula": "NbO", "space_group": "Pm-3m", "share_of_atoms": 0.067, "formation_energy_eV_per_atom": -2.218, "structure_is_from": "the Materials Project"}], "energy_above_that_mixture_meV_per_atom": 5}, "notes_on_the_results": {"notes": ["The lowest orders that were compared lie within 1 meV per magnetic atom of each other, so in this method the crystal would order only below about 10 K, if at all, unless other pairs of spins couple more strongly.", "Through its 1 O and 5 F, Na shares corners with 6 Nb. Through its 1 O and 5 F, Nb shares corners with 6 Na. That count leaves out Rb.", "The magnetic order is undecided, since the lowest states are too close to rank with confidence.", "The gap depends on the order: in r²SCAN and on the same k-points, another state, with a net moment of 1.0 μB per formula unit, has a gap that is 0.06 eV narrower.", "Without a U, the gap in r²SCAN of a compound with moments on an open d shell can be several times too narrow."]}, "run_times": {"relaxation_and_ground_state": ["The learned potential PET-MAD, first guess at the structure, which DFT may not use (10 atoms): 12 s on 4 vCPUs (Intel Xeon).", "r²SCAN single point, 8 runs: from 9 s (10 atoms, 75 k-points, light settings) to 27 s (10 atoms, 6×6×6 k-mesh, spin-polarised) on 4 vCPUs (Intel Xeon), summing to 2.1 min.", "r²SCAN single point (20 atoms, 108 k-points, spin-polarised): 33 s on 16 vCPUs (Intel Xeon).", "r²SCAN relaxation (10 atoms, 75 k-points, spin-polarised, 6 steps): 23 s on 4 vCPUs (Intel Xeon).", "r²SCAN single point with band energies, 2 runs (20 atoms, 108 k-points, spin-polarised): 29 s (bands at 17 k-points) and 67 s (bands at 60 k-points) on 16 vCPUs (Intel Xeon).", "Together these used 45 vCPU-minutes."]}}